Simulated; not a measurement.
{"formula": "V4C2P", "space_group": "Cmcm", "property": "plasma frequency and Fermi velocity", "method": {"name": "r²SCAN", "program": "The DFT code and BoltzTraP2 26.3.1", "known_error": "In our tests on 28 metals, its plasma frequencies missed the measured ones by 13% in the median and were mostly too high, most of all in the magnets Fe and FeSn, at 1.7 and 2.6 times the measured."}, "notes": ["BoltzTraP2 interpolated the bands from 1605 irreducible k-points. The sums over the Fermi surface are at 300 K, without spin–orbit coupling. The plasma frequency is Drude's, unscreened. All electrons are taken to have one mean free path λ, which isn't calculated. Correlations that make electrons heavier are left out."], "values": {"plasma_frequency_eV": 2.84, "rms_fermi_velocity_1e5_m_per_s": 2.3, "resistivity_times_mean_free_path_1e-16_ohm_m2": 15.3, "lowest_plasma_frequency_eV": 2.5, "highest_plasma_frequency_eV": 3.26, "resistivity_times_mean_free_path_along_best_axis_1e-16_ohm_m2": 11.8, "resistivity_times_mean_free_path_along_worst_axis_1e-16_ohm_m2": 18.8}, "structure": {"cell": {"a": 3.063, "b": 9.691, "c": 10.055}, "sites": [["V", "4a", 0, 0, 0], ["V", "4c", 0, 0.4304, 0.25], ["V", "8f", 0, 0.2643, 0.6109], ["C", "8f", 0, 0.3648, 0.0616], ["P", "4c", 0, 0.1102, 0.25]], "relaxed_in": "r²SCAN", "starting_structure": "a calculated one from the Alexandria database"}, "ground_state": {"method": "r²SCAN", "program": "dft", "energy_above_hull_meV_per_atom": 37, "magnetic_order": "none"}, "notes_on_the_results": {"notes": ["The plasma frequency is 3.26 eV along a, 2.70 along b and 2.50 along c, with a root mean square of 2.84. On their own k-mesh, these sums have 0.62 states per eV and atom at the Fermi level.", "The resistivity times λ is 11.8 × 10⁻¹⁶ Ω m² along a, 17.2 along b and 18.8 along c, with a harmonic mean of 15.3."]}, "run_times": {"this_property": ["r²SCAN single point with band energies, 8 runs (14 atoms, 324 k-points): from 10 s (bands at 114 k-points) to 26 s (bands at 802 k-points) on 16 vCPUs (AMD EPYC), summing to 2.5 min.", "BoltzTraP2, band interpolation and Boltzmann transport, 4 runs (14 atoms, 10 bands): from 4 s (114 irreducible k-points) to 16 s (1,605 irreducible k-points) on 4 vCPUs (AMD EPYC), summing to 30 s.", "Together these used 42 vCPU-minutes."]}}